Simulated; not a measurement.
{"formula": "Sc4RuCu2", "space_group": "R-3m", "property": "electric field gradients and quadrupole couplings", "method": {"name": "r²SCAN", "program": "dft", "known_error": "In our tests on 74 crystals, 83 quadrupole couplings of various elements lay typically 10% from the measured ones, and within 25% four times in five, though small ones can be far off."}, "notes": ["The gradients are for atoms at rest. Vzz is the tensor's principal value of largest size. A coupling is the size of eQVzz/h, for the isotope's tabulated quadrupole moment Q (Stone, IAEA, INDC(NDS)-0833, 2021). A site's number counts its element's sites in the structure's order."], "caution": "Some of these results are doubtful; see the notes after them.", "values": {"sites": {"Sc1": {"Vzz_1e21_V_per_m2": -3.83, "asymmetry": 0.0, "isotope": "45Sc", "quadrupole_coupling_size_MHz": 20.4, "highest_NQR_line_MHz": 4.37}, "Sc2": {"Vzz_1e21_V_per_m2": 3.68, "asymmetry": 0.0, "isotope": "45Sc", "quadrupole_coupling_size_MHz": 19.6, "highest_NQR_line_MHz": 4.19}, "Ru": {"Vzz_1e21_V_per_m2": 1.69, "asymmetry": 0.0, "isotope": "101Ru", "quadrupole_coupling_size_MHz": 18.8, "highest_NQR_line_MHz": 5.65}, "Cu": {"Vzz_1e21_V_per_m2": -0.59, "asymmetry": 0.0, "Vzz_axis": "along c (towards a neighbouring Sc)", "isotope": "63Cu", "quadrupole_coupling_size_MHz": 3.15, "highest_NQR_line_MHz": 1.58}}}, "structure": {"cell": {"a": 4.537, "c": 21.991}, "sites": [["Sc", "6c", 0, 0, 0.1243], ["Sc", "6c", 0, 0, 0.3768], ["Ru", "3a", 0, 0, 0], ["Cu", "6c", 0, 0, 0.2552]], "relaxed_in": "r²SCAN", "starting_structure": "a calculated one from the Alexandria database"}, "ground_state": {"method": "r²SCAN", "program": "dft", "energy_above_hull_meV_per_atom": 79, "magnetic_order": "none"}, "notes_on_the_results": {"notes": ["By Löwdin's projections, Cu's d orbitals hold 9.66 electrons, and dxy + dx²−y² − (dxz + dyz)/2 − dz² is 0.00, with z along the axis of Vzz. These counts move charge from anions to cations, so they compare only between sites with like neighbours, and to about 0.03 electron. A positive imbalance makes Vzz more positive, but uneven p orbitals, which aren't counted, often outweigh it.", "At Sc1, Sc2 and Ru, a coarser mesh of k-points may change the gradient by up to a quarter, or by 0.04 × 10²¹ V/m² where it is small."]}, "run_times": {"this_property": ["r²SCAN single point with electric field gradients (7 atoms, 2,916 k-points): 17 s on 16 vCPUs (AMD EPYC).", "r²SCAN single point with electric field gradients (7 atoms, 1,372 k-points): 17 s on 4 vCPUs (AMD EPYC).", "r²SCAN single point (7 atoms, 864 k-points): 27 s on 4 vCPUs (Intel Xeon).", "Together these used 7.5 vCPU-minutes."]}}